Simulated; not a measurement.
{"formula": "AgAuF4", "space_group": "C2/c", "property": "electric field gradients and quadrupole couplings", "method": {"name": "r²SCAN+rVV10", "program": "dft", "known_error": "These runs use's own PAW data, which differ from the ground state's."}, "notes": ["The gradients are for atoms at rest. Vzz is the tensor's principal value of largest size. A coupling is the size of eQVzz/h, for the isotope's tabulated quadrupole moment Q (Stone, IAEA, INDC(NDS)-0833, 2021). A site's number counts its element's sites in the structure's order.", "Spin–orbit coupling is left out, which can move the gradients at and beside Au. In our tests it moved some heavy elements' by next to nothing, and Bi's in Bi₂Se₃ by over half.", "The remaining notes are on the crystal's structure and ground state.", "r²SCAN+rVV10 puts Cu's and Ag's filled d levels too high, so such a compound's gap is typically 1 to 2 eV too narrow, and can close."], "values": {"sites": {"Ag": {"Vzz_1e21_V_per_m2": 6.69, "asymmetry": 0.4}, "Au": {"Vzz_1e21_V_per_m2": -18.8, "asymmetry": 0.48, "Vzz_axis": "at 88° to its shortest bond (to F)", "isotope": "197Au", "quadrupole_coupling_size_MHz": 249, "highest_NQR_line_MHz": 129}, "F1": {"Vzz_1e21_V_per_m2": 20.6, "asymmetry": 0.15}, "F2": {"Vzz_1e21_V_per_m2": 21.7, "asymmetry": 0.13}}}, "structure": {"cell": {"a": 9.419, "b": 4.086, "c": 8.497, "beta": 96.52}, "sites": [["Ag", "4e", 0, 0.2358, 0.25], ["Au", "4c", 0.25, 0.25, 0], ["F", "8f", 0.0511, 0.2679, 0.9119], ["F", "8f", 0.2369, 0.3905, 0.6462]], "relaxed_in": "r²SCAN+rVV10", "starting_structure": "a calculated one from the Open Quantum Materials Database"}, "ground_state": {"method": "r²SCAN+rVV10", "program": "dft", "energy_above_hull_meV_per_atom": 42, "magnetic_order": "none"}, "notes_on_the_results": {"notes": ["By Löwdin's projections in the DFT code, Au's d orbitals hold 8.84 electrons, and dxy + dx²−y² − (dxz + dyz)/2 − dz² is −0.87, with z along the axis of Vzz. These counts move charge from anions to cations, so they compare only between sites with like neighbours, and to about 0.03 electron. A positive imbalance makes Vzz more positive, but uneven p orbitals, which aren't counted, often outweigh it.", "The gradient at Au is less sure than the known error says. Those of linear gold(I) were 11 to 38% too small, and those of square-planar gold(III) up to 1.9 mm/s off, most of all where the measured one is near zero.", "The remaining notes are on the crystal's structure and ground state.", "The crystal lies 42 meV per atom above another structure of this formula, a measured one (COD 4331391) in space group I4/mcm."]}, "run_times": {"this_property": ["r²SCAN+rVV10 single point with electric field gradients (12 atoms, 240 k-points): 11 s on 4 vCPUs (Intel Xeon).", "r²SCAN+rVV10 single point (12 atoms, 240 k-points): 11 s on 16 vCPUs (AMD EPYC).", "Together these used 3.7 vCPU-minutes."]}}